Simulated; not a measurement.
{"formula": "Y2AgGa2", "space_group": "C2/m", "property": "relaxed structure and formation energy", "method": {"name": "r²SCAN", "program": "dft", "known_error": "On alloys and other crystals with few anions or none in our tests, it missed measured formation enthalpies by 0.05 eV per atom and volumes by 1.5% on average. Its competing phases and elements may have used any of our builds. Put on one zero, their energies agreed within 0.13 meV per atom in nine of ten, but about one magnetic run in fifty ended in another state."}, "notes": ["A learned potential took the relaxation's first steps, and DFT finished it. No distortion of lower symmetry was looked for, except any that an order of spins or orbitals brings, so the crystal may be unstable against one.", "The hull is built from a list of measured and predicted phases of these elements, in the same method. Most of those were relaxed by a learned potential and then loosely by DFT, which in a few left the potential's cell as it was.", "In our tests the cohesive energies of 22 transition metals missed by 0.4 eV per atom on average, and a compound carries its elements' errors in proportion.", "The states at the Fermi level are averaged over about 0.1 eV.", "A label such as Y1 counts that element's sites, in the structure's order.", "The formation energy is relative to hcp Y (ferromagnetic in r²SCAN, unlike the real metal; the moments lower that metal by about 40 meV per Y atom), fcc Ag and α-Ga.", "Our list of phases has no other structure of this formula, so none was compared."], "values": {"formation_energy_eV_per_atom": -0.625, "energy_above_hull_meV_per_atom": 25, "cohesive_energy_eV_per_atom": 3.98, "band_gap_eV": 0.0, "states_at_fermi_level_per_eV_per_atom": 0.45, "unenhanced_sommerfeld_coefficient_mJ_per_K2_per_mol_of_atoms": 1.06, "density_g_per_cm3": 6.37, "volume_Å3_per_atom": 22.17, "magnetic_order": "none", "dimensions_of_bonding": 3, "is_polar": false, "nearest_neighbours_Å": {"Ga–Ga": 2.54, "Ag–Ga": 2.59, "Y–Ga": 3.05}, "neighbours": {"Y1": "7 Ga at 3.08 to 3.42 Å, 4 Ag (2 at 3.11, 1 at 3.20 and 1 at 3.25 Å) and 1 Y at 3.60 Å", "Y2": "6 Ga (2 at 3.05, 2 at 3.09 and 2 at 3.18 Å), 2 Ag at 3.25 Å and 6 Y at 3.51 to 3.91 Å", "Ag": "4 Ga (2 at 2.59, 1 at 2.70 and 1 at 2.91 Å) and 6 Y (2 at 3.11, 1 at 3.20 and 3 at 3.25 Å)", "Ga1": "1 Ga at 2.54 Å, 3 Ag (2 at 2.59 and 1 at 2.91 Å) and 6 Y at 3.09 to 3.42 Å", "Ga2": "1 Ga at 2.63 Å, 1 Ag at 2.70 Å (Ga–Ga–Ag 106°) and 7 Y at 3.05 to 3.18 Å"}, "shortest_distances_of_other_pairs_Å": {"Ag–Ag": 3.73}, "lowest_mixture_of_other_formulas": [{"formula": "YAgGa", "space_group": "Imm2", "share_of_atoms": 0.6, "formation_energy_eV_per_atom": -0.573, "structure_is_by_analogy": true}, {"formula": "YGa", "space_group": "Cmcm", "share_of_atoms": 0.4, "formation_energy_eV_per_atom": -0.764, "structure_is_from": "the Materials Project"}], "energy_above_that_mixture_meV_per_atom": 25}, "structure": {"cell": {"a": 10.744, "b": 4.417, "c": 10.555, "beta": 117.71}, "sites": [["Y", "4i", 0.014, 0, 0.3296], ["Y", "4i", 0.1834, 0, 0.1046], ["Ag", "4i", 0.2749, 0, 0.6523], ["Ga", "4i", 0.3668, 0, 0.4332], ["Ga", "4i", 0.4731, 0, 0.1096]], "relaxed_in": "r²SCAN", "before_relaxation": {"source": "a calculated one from the Alexandria database", "space_group": "C2/m", "cell": {"a": 10.839, "b": 4.444, "c": 10.544, "beta": 117.65}, "sites": [["Y", "4i", 0.0097, 0, 0.3277], ["Y", "4i", 0.1822, 0, 0.1036], ["Ag", "4i", 0.2766, 0, 0.6501], ["Ga", "4i", 0.3667, 0, 0.4318], ["Ga", "4i", 0.4716, 0, 0.1106]]}}, "notes_on_the_results": {"notes": ["The relaxed crystal is itself among the listed phases, one from Alexandria.", "No lower state came from starting with parallel or opposed spins. The first, coarse run had moments, which died in the relaxation."]}, "run_times": {"relaxation_and_ground_state": ["The learned potential PET-MAD, first guess at the structure, which DFT may not use (10 atoms): 11 s on 4 vCPUs (Intel Xeon).", "r²SCAN single point, 3 runs (10 atoms): from 12 s (162 k-points, light settings) to 28 s (50 k-points, spin-polarised) on 4 vCPUs (AMD EPYC), summing to 53 s.", "r²SCAN single point, 9 runs: from 11 s (10 atoms, 192 k-points, spin-polarised, light settings) to 29 s (20 atoms, 96 k-points, spin-polarised, light settings) on 16 vCPUs (AMD EPYC), summing to 2.5 min.", "r²SCAN relaxation, 2 runs (10 atoms, 200 k-points, spin-polarised, 6 steps): 33 to 36 s each on 16 vCPUs (AMD EPYC).", "r²SCAN single point with band energies (10 atoms, 240 k-points, bands at 278 k-points): 18 s on 16 vCPUs (AMD EPYC).", "Together these used 68 vCPU-minutes."]}}